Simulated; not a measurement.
{"step": "Ru(C6H6)(chd)* → Ru(chd)* + C6H6*", "covered_by": "O*, 12 in the cell, or 7.5 a nm²", "abbreviations": {"chd": "1,3-cyclohexadiene, C6H8", "C6H6": "benzene, C6H6"}, "face": "Ru(0001)", "about": "Part of a network of reactions for the thermal atomic layer deposition of Ru on itself. The slab was cut from the crystal at rev-vdW-DF2's lattice (a = 2.711, c = 4.276 Å), and is 6.4 Å thick, with its lowest 50% of atoms held. In rev-vdW-DF2's tests of this slab with Cl, CO and an adatom, a finer k-mesh than the energies' moved an energy of adsorption by up to 0.01 eV (0.5%), a wider cell (where the site was the same) by 0.01 eV (0.6%), and more held layers by 0.07 eV (3.3%), where the percentages are of those energies' mean size.", "method": "Plane-wave PAW DFT in our DFT code. rev-vdW-DF2 made the structures and vibrations, from starts that learned potentials proposed, and r²SCAN+rVV10, optB88-vdW and RPBE are single points on those structures. optB88-vdW is close kin to rev-vdW-DF2, so their agreement shows little. RPBE has no dispersion, so it binds large fragments too weakly, to the slab and to each other. A star marks what is adsorbed. Energies are electronic, with no zero-point energy unless they say so. PET-MAD ran with D3 dispersion. The slab is Ru100, with its lowest 50 atoms held, in a cell of 1.59 nm² by 27.5 Å, with a dipole correction. Its k-mesh is 2×2 shifted for structures and 3×3 shifted for energies, which are extrapolated from a Gaussian smearing of 0.2 eV. Each energy had a search for lower electronic states. rev-vdW-DF2's also tested for a magnet, and the other methods have spin only where it found one. In a bond or a structure the slab's atoms are marked (s) and the layer's (l), and z is from the slab's highest atom under the layer alone. Atoms count as bonded within 1.22 times the sum of their covalent radii plus 0.1 Å, and hollows of different stacking aren't told apart. Wavenumbers are with the slab held still, so by the reduced mass the stretch of a bond to one of its atoms is too low, by up to about half where that atom is much the lighter. The layer is held still too, so the stretch of a heavy atom's bond to one of its light atoms can be several times too low. The layer's copies are spectators, and whatever the equation names is added to them. Every structure has that same count, which stay whole on the slab but are arranged anew, and its energy is taken against the layer alone, as its own search arranged it, which needn't be the lowest way. What is added can squeeze the spectators into the rest of a small cell, which can cost more than on a wide face at this coverage. Only a metal atom that is added, bare or in a complex, may bond to spectators, and not if one of its ligands is their like. Any other bond to one counts as another species, and so as another step. Whether such a layer would form, or last at a process's temperature, isn't tested here. Each reactant and product is at its lowest found, in a cell of its own with the whole layer. But Ru(C6H6)(chd)* was sought by landing the free molecule, so a lower form may lie behind a barrier. A path may pass through such a form, and the values still count from the given one.", "the_layer_alone_in_rev-vdW-DF2": {"copies_by_their_bonds": {"O to 3 Ru": 12}}, "search": "The learned potential PET-MAD began 64 scans, tried tops in 32 further arrangements of the spectators, and refined the lowest. DFT tried 4 of its lowest paths, and a lower one may exist. Moves between sites, of the spectators too, are taken to be faster than the step.", "known_errors": ["Against 15 barriers of small molecules on Ru, Rh, Ir and NiAl, derived from measurements (three are those of functionals that match molecular beams, one of them RPBE), the mean absolute error was 0.41 eV (46% of the mean size) in rev-vdW-DF2, 0.50 (55%) in r²SCAN+rVV10, 0.35 (39%) in optB88-vdW and 0.16 (18%) in RPBE. On average rev-vdW-DF2 put the 7 from the gas 0.56 eV (77%) too low, the 5 splittings on the surface 0.29 eV (31%) too low and the 3 recombinations 0.28 eV (22%) too high. In rev-vdW-DF2, 29 differences between them of over 0.2 eV (0.87 on average) were 58% off, and 86% had the right sign. So rev-vdW-DF2 missed our pass mark (0.2 eV and 25%, with differences under 50% off and 85% right in sign). RPBE met it. Trends between faces are barely tested. No measured case had a halogen, a precursor or a large ligand, or was on Mo or a silicide.", "In all 26 whole reactions that were checked against tabulated enthalpies (of metal halides, carbonyls and RuO₄), all four methods put the way from the gaseous precursor to the film too far uphill, by a mean 1.6 to 1.9 eV a molecule (47% to 57% of the mean size). Their spread doesn't show this error, and how it's shared among the steps is unknown.", "That check is of clean faces. Among spectators only two values were checked, water's binding among O on Ru and CO's barrier to burning among O on Rh (with 0.44 of a layer, against the measured 0.5), and the mean absolute error was 0.18 eV (20% of the mean size) in rev-vdW-DF2, 0.33 (37%) in r²SCAN+rVV10, 0.18 (21%) in optB88-vdW and 0.27 (30%) in RPBE. These are too few for a pass.", "A lower arrangement may exist. A fragment that is no step's reactant has seldom had such a start.", "It found one for 1 of the 2 that had none.", "In 14 random cases with no spin in the narrower cells, VASP's r²SCAN+rVV10 gave the saddles' heights over their two ends within 0.008 eV of this program's on average (1.0% of their mean size), and 0.04 eV at worst."], "outcome": "The top is a saddle that was converged on DFT's forces, with a negative curvature along its mode. DFT relaxations from its two sides gave the structures before and after it. Those could stop at 0.05 eV/Å, so either may be a shelf and no true minimum. It's the highest point of a path of several stages, not all of which DFT followed. The saddle's mode hardly changes the reacting Ru–C distance, so it's mainly another motion, such as a turn, a slide or an approach to the slab.", "top_above_the_reactants_eV": {"covered": {"rev-vdW-DF2": 1.2, "r²SCAN+rVV10": 1.24, "optB88-vdW": 1.11, "RPBE": 1.23, "range": "0.13 eV, 11% of their mean size (0.13 eV without RPBE)"}}, "top_above_the_free_molecule_eV": {"covered": {"rev-vdW-DF2": -0.22, "r²SCAN+rVV10": -0.52, "optB88-vdW": -0.28, "RPBE": 1.86, "range": "2.38 eV, 331% of their mean size (0.30 eV without RPBE)", "signs": "differ, but only by RPBE's"}}, "rates": {"about": "By transition-state theory, at kT/h over the highest in free energy of the top and the two sides, with no tunnelling, diffusion or count of equivalent paths. Where two fragments meet, a constant is per site, and is to be multiplied by both coverages. The adsorbate's atoms vibrate harmonically on a rigid slab, with imaginary modes and those under 50 cm⁻¹ raised to that, which understates the entropy of what is loosely bound. They leave out the layer's own vibrations and the entropy of its arrangements. The products apart have no energy here, so no rise to them is counted.", "°C": [200, 300, 400], "forward": {"rev-vdW-DF2_zero_point_change_to_the_top_eV": -0.05, "rev-vdW-DF2_prefactor_over_the_top_at_300_°C_per_s": "2.6e+12", "log10_rate_constant_per_s": {"rev-vdW-DF2": [0.1, 2.3, 3.8], "r²SCAN+rVV10": [-0.3, 1.9, 3.5], "optB88-vdW": [1.2, 3.1, 4.5], "RPBE": [-0.2, 2.0, 3.6], "range": [1.5, 1.2, 1.0], "range_without_RPBE": [1.5, 1.2, 1.0]}}, "from_the_gas": {"about": "Of an ideal gas that is trapped at every collision, and then either leaves or takes this step, on 15 sites a nm². It assumes a free way to where the path begins, which may be a ready hole in the layer, so the real chance may be orders of magnitude lower.", "collisions_per_site_and_s_at_10_Pa": [5000.0, 4600.0, 4200.0], "log10_chance_per_collision_if_the_way_in_is_free": {"rev-vdW-DF2": [-3.0, -3.3, -3.5], "r²SCAN+rVV10": [-0.2, -0.7, -1.3], "optB88-vdW": [-2.4, -2.8, -3.1], "RPBE": [-25.1, -21.6, -19.1], "range": [24.9, 20.9, 17.8], "range_without_RPBE": [2.8, 2.6, 2.2]}}}, "in_rev-vdW-DF2": {"apart": {"Ru(C6H6)(chd)*": "C to 1 Ru (×3)"}, "along_the_path": {"before": {"eV_against_the_top_on_the_structures_mesh": -0.47, "parting_Ru1–C22_Å": 2.12, "bonded": "C to 1 Ru (×5)"}, "top": {"eV_against_the_top_on_the_structures_mesh": 0.0, "parting_Ru1–C22_Å": 2.25, "bonded": "C to 1 Ru (×6)"}, "after": {"eV_against_the_top_on_the_structures_mesh": -2.33, "parting_Ru1–C22_Å": 4.67, "bonded": "Ru to 3 Ru; C to 1 Ru (×6); Ru to a spectator's O"}}, "at_the_top": {"bonds_to_the_slab_Å": {"C16–Ru(s)": [2.3], "C18–Ru(s)": [2.28], "C20–Ru(s)": [2.27], "C22–Ru(s)": [2.28], "C24–Ru(s)": [2.31], "C26–Ru(s)": [2.29]}, "own_bonds_Å": {"Ru1–C2": 2.12, "Ru1–C4": 2.09, "C2–C4": 1.43, "Ru1–C6": 2.09, "C4–C6": 1.45, "C6–C8": 1.52, "C8–C11": 1.54, "Ru1–C14": 2.12, "C2–C14": 1.44, "C11–C14": 1.51, "C16–C18": 1.46, "C18–C20": 1.42, "Ru1–C22": 2.25, "C20–C22": 1.46, "Ru1–H23": 1.99, "Ru1–C24": 2.52, "C22–C24": 1.44, "C16–C26": 1.42, "C24–C26": 1.46}, "bader_charge_e": 0.19, "bader_charges_e": {"Ru1": 0.53, "C2": -0.1, "C4": -0.1, "C6": -0.07, "C8": 0.05, "C11": 0.05, "C14": -0.07, "C16": -0.1, "C18": -0.1, "C20": -0.09, "C22": -0.22, "C24": -0.17, "C26": -0.1}, "work_function_eV": {"the_layer_alone": 6.06, "with_it": 4.57}, "moment_of_the_cell_μB": 0.45, "wavenumbers_cm-1": "68i 37 40 54 68 75 83 107 141 155 229 274 317 336 398 408 427 445 463 505 543 558 561 587 592 738 772 792 799 806 823 826 834 852 858 880 881 888 919 933 938 978 985 994 997 1050 1087 1103 1113 1118 1134 1160 1215 1240 1292 1295 1312 1330 1360 1369 1374 1399 1407 1410 1432 1434 1445 2629 2907 2918 2960 2988 2989 3012 3030 3064 3069 3075 3077 3081 3085", "to_the_nearest_spectators_Å": ["H13–O(l) 2.55", "H13–O(l) 2.58", "H25–O(l) 2.82"], "structure_Å": "Ru1 0.00 0.00 3.95; C2 0.77 -1.01 5.65; H3 1.72 -0.70 6.10; C4 -0.45 -0.33 5.96; H5 -0.49 0.48 6.69; C6 -1.57 -0.72 5.13; H7 -2.47 -0.09 5.20; C8 -1.81 -2.18 4.82; H9 -2.27 -2.67 5.69; H10 -2.54 -2.28 4.00; C11 -0.48 -2.87 4.41; H12 -0.29 -3.77 5.03; H13 -0.53 -3.22 3.37; C14 0.68 -1.91 4.55; H15 1.62 -2.25 4.09; C16 -2.65 2.83 2.12; H17 -3.20 3.71 2.47; C18 -3.36 1.56 2.10; H19 -4.40 1.54 2.45; C20 -2.64 0.34 2.07; H21 -3.12 -0.58 2.42; C22 -1.17 0.36 2.07; H23 -0.63 -0.62 2.17; C24 -0.47 1.62 2.08; H25 0.62 1.69 2.23; C26 -1.23 2.87 2.13; H27 -0.72 3.77 2.49; Ru(s) -1.93 3.16 -0.03; Ru(s) -3.27 0.82 -0.06; Ru(s) -0.60 0.83 -0.09; O(l) 0.76 -3.06 1.18; O(l) -1.93 -2.99 1.22; O(l) 2.07 3.87 1.18"}}, "notes": ["The clean face's top is no saddle.", "In RPBE the reactant lies above the free molecule at this structure, so barriers and rates from that state mean little there."], "doubts": ["The barrier to getting through the layer from the gas has no estimate here, and may be what limits this step."], "run_times": ["a search for a fragment's layers with the learned potential PET-MAD (137 atoms): 3,325 s on 16 vCPUs (AMD EPYC).", "anneals by molecular dynamics, and relaxations with a learned potential, and not DFT (112 atoms): 113 s on one shared H100.", "relaxations with a learned potential, and not DFT (112 atoms): 1 s on one shared H100.", "rev-vdW-DF2 relaxation of a slab in our DFT code, 4 runs (112 atoms): 83 to 99 s each on 16 vCPUs (AMD EPYC).", "rev-vdW-DF2 single point on a slab in our DFT code, with a search for lower electronic states, 3 runs (112 atoms): 66 to 700 s each on 16 vCPUs (AMD EPYC).", "a search for a fragment's poses with the learned potential PET-MAD (127 atoms): 364 s on 16 vCPUs (AMD EPYC).", "a search for a step's saddles with the learned potential PET-MAD, 2 runs (127 to 139 atoms): 5,290 to 6,593 s each on 16 vCPUs (AMD EPYC).", "a search for a fragment's poses among spectators with the learned potential PET-MAD (139 atoms): 336 s on 16 vCPUs (AMD EPYC).", "rev-vdW-DF2 search for a saddle and its ends in our DFT code, with the learned potential PET-MAD choosing the steps (139 atoms): 34,414 s on 16 vCPUs (AMD EPYC).", "r²SCAN+rVV10 single point on a slab in our DFT code, with a search for lower electronic states (112 atoms): 411 s on 16 vCPUs (AMD EPYC).", "optB88-vdW single point on a slab in our DFT code, with a search for lower electronic states (112 atoms): 93 s on 16 vCPUs (AMD EPYC).", "RPBE single point on a slab in our DFT code, with a search for lower electronic states (112 atoms): 111 s on 16 vCPUs (AMD EPYC).", "rev-vdW-DF2 single point on a slab in our DFT code, with a search for lower electronic states (139 atoms): 703 s on 32 vCPUs (Intel Xeon).", "r²SCAN+rVV10 single point on a slab in our DFT code, with a search for lower electronic states (139 atoms): 972 s on 32 vCPUs (Intel Xeon).", "optB88-vdW single point on a slab in our DFT code, with a search for lower electronic states (139 atoms): 703 s on 32 vCPUs (Intel Xeon).", "RPBE single point on a slab in our DFT code, with a search for lower electronic states (139 atoms): 356 s on 32 vCPUs (AMD EPYC).", "rev-vdW-DF2 force constants of an adsorbate by finite differences in our DFT code, 5 runs (139 atoms): 2,912 to 4,416 s each on 16 vCPUs (AMD EPYC)."]}